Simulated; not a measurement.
{"formula": "SrMoON2", "space_group": "P1", "property": "spontaneous polarisation and its reversal", "method": {"name": "r²SCAN, by the Berry phase along a path from a relaxed non-polar structure, at 0 K", "program": "The DFT code, with our own scripts for that structure, the path, the branch and the barrier", "known_error": "In our tests on 22 ferroelectric phases, the polarisation at 0 K was typically 28% from the one measured at finite temperature and usually too high, by half or more in all five with barriers under 5 meV per atom. At worst it was 6.6 times the measured one in SrBi₂Ta₂O₉ and 3.5 times in Sn₂P₂S₆, or 1.9 and 2.3 times other published values, which we took up only after seeing those misses. No measurement tests the barrier or the field."}, "notes": ["The polarisation by this route is the change from the reference, a non-polar structure halfway to the reversed crystal, on the one branch that the Berry phase follows over 7 points of a path from there to the crystal, which are interpolated and not relaxed. It is the charge that this route carries, and one that moves other atoms, or turns whole molecules, can give another size or the opposite sign.", "The components add as vectors along the cell's oblique axes, and so aren't projections.", "The reference was relaxed with its symmetry held, and is given with its own axes, origin and order of sites.", "The reference is the top of the path. Another route could be easier.", "The ideal field comes from the path's steepest slope of the energy against the polarisation, with the whole crystal turning over at once. Real crystals switch at far lower fields, by moving the walls between domains, if they don't break down first.", "The search went on to far references, which take a large shear, or a shift of over 1.2 Å for some atom or 0.56 Å as a root mean square.", "Of five far references that were found, DFT was given only the one that a learned potential, PET-OMat, chose after relaxing each itself. No value here is the potential's.", "References were sought only in the crystal's primitive cell. An antipolar order that needs a larger cell wasn't tried, and could lie far lower, even below the crystal.", "Beside a near reference, a far one is taken for the top of the polar well only where a firm path with a low barrier leads to it.", "The remaining notes are on the crystal's structure and ground state.", "The gap in r²SCAN is typically 20 to 30% too narrow, by our tests."], "caution": "Some of these results are doubtful; see the notes after them.", "values": {"spontaneous_polarisation_μC_per_cm2": null, "switching_barrier_upper_bound_meV_per_atom": 184, "polar_well_depth_upper_bound_meV_per_atom": 184, "ideal_switching_field_upper_bound_MV_per_cm": 169, "polarisation_by_this_route_μC_per_cm2": 28.6, "its_components_along_the_axes_μC_per_cm2": {"a": -25.0, "b": 18.5, "c": -15.2}, "quanta_between_branches_μC_per_cm2": {"a": 34.4, "b": 34.8, "c": 60.3}, "shifts_along_the_polarisation_Å": {"Sr1": -0.32, "Sr2": -0.29, "Sr3": -0.36, "Sr4": -0.36, "Mo1": -0.05, "Mo2": -0.58, "Mo3": -0.22, "Mo4": -0.31, "O1": -0.53, "O2": -0.77, "O3": 0.81, "O4": 0.49, "N1": -0.46, "N2": -0.5, "N3": -0.37, "N4": -0.85, "N5": -0.37, "N6": -0.18, "N7": -0.01, "N8": -0.35}, "reference_band_gap_eV": 0.54, "reference_energy_above_the_crystal_meV_per_atom": 184, "reference_structure": {"space_group": "P-1", "cell": {"a": 5.709, "b": 5.762, "c": 10.273, "alpha": 77.29, "beta": 74.32, "gamma": 60.9}, "sites": [["Sr", "1a", 0, 0, 0], ["Sr", "1h", 0.5, 0.5, 0.5], ["Sr", "2i", 0.2441, 0.2333, 0.2583], ["Mo", "2i", 0.0978, 0.1726, 0.6246], ["Mo", "2i", 0.3646, 0.3416, 0.8798], ["O", "1b", 0, 0, 0.5], ["O", "1c", 0, 0.5, 0], ["O", "2i", 0.4148, 0.8654, 0.6145], ["N", "1d", 0.5, 0, 0], ["N", "1g", 0, 0.5, 0.5], ["N", "2i", 0.1827, 0.8182, 0.2444], ["N", "2i", 0.2484, 0.3163, 0.732], ["N", "2i", 0.4067, 0.6209, 0.8704]]}}, "structure": {"cell": {"a": 5.609, "b": 5.685, "c": 9.839, "alpha": 75.33, "beta": 74, "gamma": 61.17}, "sites": [["Sr", "1a", 0, 0, 0], ["Sr", "1a", 0.228, 0.2841, 0.2435], ["Sr", "1a", 0.4872, 0.5437, 0.4799], ["Sr", "1a", 0.7428, 0.7708, 0.7432], ["Mo", "1a", 0.1072, 0.1617, 0.6083], ["Mo", "1a", 0.3952, 0.3865, 0.8533], ["Mo", "1a", 0.6302, 0.6259, 0.103], ["Mo", "1a", 0.8351, 0.9329, 0.367], ["O", "1a", 0.2409, 0.7508, 0.2723], ["O", "1a", 0.2714, 0.1744, 0.7846], ["O", "1a", 0.4901, 0.0067, 0.0406], ["O", "1a", 0.775, 0.7118, 0.2703], ["N", "1a", 0.0112, 0.4991, 0.5287], ["N", "1a", 0.2674, 0.6978, 0.7444], ["N", "1a", 0.468, 0.5324, 0.0038], ["N", "1a", 0.5165, 1.0069, 0.5044], ["N", "1a", 0.7382, 0.2445, 0.2459], ["N", "1a", 0.7605, 0.2203, 0.7693], ["N", "1a", 0.9718, 0.5125, 0.0023], ["N", "1a", 0.9976, 0.0334, 0.498]], "relaxed_in": "r²SCAN", "starting_structure": "a calculated one from the Open Quantum Materials Database"}, "ground_state": {"method": "r²SCAN", "program": "dft", "energy_above_hull_meV_per_atom": 0, "magnetic_order": "none"}, "notes_on_the_results": {"notes": ["Those differ slightly, which adds to the error of any difference between the runs, and can by itself fail a check.", "The polarisation is given as this route's and not as the crystal's, since the route carries so little charge for its barrier that a field is unlikely to drive it.", "The shifts of the crystal's sites run from the reference to the crystal, and are measured from the mean of the O atoms. The largest shift in any direction is 1.46 Å, of N.", "The path has a gap at every point that was calculated.", "A far one, in space group P-1, lies 124 meV per atom above the crystal. It gives no polarisation, since on the way to it the gap closes, or falls under 0.15 eV, in r²SCAN (whose gaps are usually too narrow)."]}, "run_times": {"this_property": ["r²SCAN relaxation, 6 runs (20 atoms): from 15 s (75 k-points, 2 steps) to 38 s (168 k-points, 9 steps) on 16 vCPUs (AMD EPYC), summing to 2.3 min.", "r²SCAN single point, 3 runs (20 atoms): from 12 s (126 k-points) to 30 s (360 k-points) on 16 vCPUs (AMD EPYC), summing to 61 s.", "r²SCAN single point with band energies, 4 runs (20 atoms): from 11 s (96 k-points, bands at 7 k-points) to 19 s (96 k-points, bands at 274 k-points) on 16 vCPUs (AMD EPYC), summing to 58 s.", "r²SCAN single point with Berry-phase polarisation, 23 runs (20 atoms, 196 k-points): 19 to 33 s each on 16 vCPUs (AMD EPYC), summing to 11 min.", "The learned potential PET-OMat, screening of polarisation-switching paths (20 atoms, 5 paths): 30 s on 4 vCPUs (Intel Xeon).", "r²SCAN single point with Berry-phase polarisation (20 atoms, 196 k-points): 3.3 min on 16 vCPUs (AMD EPYC).", "r²SCAN single point with Berry-phase polarisation, stopped by an error, 2 runs (20 atoms, 196 k-points): 1.8 to 2.2 min each on 16 vCPUs (AMD EPYC).", "Together these used 5.9 vCPU-hours."]}}